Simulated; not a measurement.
{"what": "Modifying a surface, as before an etch: added Cl, on bare Si(111), with adatoms and rest atoms (2×2)", "coverage": "18 Cl atoms in the cell, which is 11.7 per nm², or 3/2 for each (1×1) cell of the unreconstructed face", "series": "The coverage changes, through 2, 4, 6, 8, 12, 16, 18 and 24 in the cell.", "method": "Plane-wave PAW DFT in our DFT code, with a smooth cutoff centred on 570 eV, a Γ-centred 3×3 mesh, a dipole correction, and Gaussian smearing of 0.02 eV, extrapolated to zero. Slabs and gases were relaxed in r²SCAN+rVV10. RPBE, rev-vdW-DF2 and HSE06 are single points on the r²SCAN+rVV10 structures and lattice, and of those only rev-vdW-DF2 has dispersion. The cell keeps the untreated lattice, so a modified layer can be strained. Energies have no zero-point, thermal or spin–orbit terms, and none is a barrier. Each slab's energy had a search for lower electronic states, spin-polarised ones included (a lighter one in HSE06). Each gas is the lowest of a few shapes, in each functional's own lowest spin, which needn't be the measured ground state.", "starting_surface": "H₁₂Si₇₅, over 153.5 Å². The slab was cut from the bulk crystal, with 3 bilayers, adatoms on T4 sites and an H-capped back. The lowest bilayer and its H are held. The (2×2) pattern is a model of the real face's larger 7×7 reconstruction.", "search": "Basin hopping with short anneals, on the learned potentials PET-MAD-XS and PET-MAD-S (1.6), which have no spin, tried 18,305 structures, with the added atoms on the surface, in its bonds and beneath it. From the lowest, 200 more were tried on another learned potential. The lowest structures on like materials, at a neighbouring coverage (after a further search) and with other added elements were also tried here, first on a learned potential. The structure shown was missed by this coverage's own search, and made from the lowest on a material with other elements of the same groups. The surface's own atoms could move, but none was added or lost. A structure didn't count if a molecule had come off, if two like added atoms had bonded, if one lay among the held atoms, or if it stood over 6 Å above the starting top. DFT calculated 20 of them and relaxed 11, with PET-MAD-S choosing the optimiser's steps. The lowest in this cell needn't be the real surface's form, nor one that it can reach.", "known_errors": "This kind's check against measurements passed for structures, and missed for energies and levels. In r²SCAN+rVV10, 25 bond lengths of adatoms on metals, Si and Ge were off by a mean 1.3% (0.03 Å), and the commonest site was right in all 30 layers, though for I on Ni(100) the lowest structure was a rebuilt one, and not the measured overlayer. It overbound H, O, Cl and I on metals by a mean 12% of the bond to the free atom (0.41 eV in 14 cases, against a mark of 8%), and by 28% in the four with a halogen. On those 14, rev-vdW-DF2 erred by 12% and RPBE by 5%. They take the lowest calculated coverage, which can be below the measured one. In r²SCAN+rVV10, eight changes of a work function, ionisation energy or electron affinity were off by a mean 38% (0.51 eV, against a mark of 25%), and 11 of 12 measured signs were right. The largest error was 87% (2.6 eV), for O on diamond, where the search found a rebuilt layer that the real surface needn't have. No binding energy was checked on a semiconductor. Against nine measured enthalpies of reactions among main-group gases, the bare electronic energies were off by a mean 2% (0.16 eV) in r²SCAN+rVV10, 8% in RPBE, 5% in rev-vdW-DF2 and 2% in HSE06. Against four of tungsten's fluorides, which also lack spin–orbit coupling, r²SCAN+rVV10 overbound by a mean 7% (0.9 eV). Removal energies haven't been checked against measurements, and aren't etch rates. They can jump by several eV between coverages, with how well the hole heals. Of about 1,600 whose remaining atoms another calculation also reached, a fifth were over 10% lower with the rest in its lowest known form. RPBE's removal energies can be far below the others'. In one test each on Si, TiN and HfO₂, relaxing the slabs in RPBE at its own volume raised them by 1, 5 and 19% (up to 0.65 eV), which closed under a fifth of that difference. A second search, twice as hard and from another seed, ended over 0.05 eV a cell above or below the first in 3 of 78 plain overlayers, and in 33 of 76 rebuilt layers. Those 33 differed by a median 3% of the mean reaction energy (0.04 eV), and four by over 10%. On the same structures and one k-point, VASP differed from our DFT code by a mean 0.7% in both 173 reaction energies (0.01 eV) and 100 removal energies (0.03 eV). Lower structures can still have been missed. A rebuilt layer's shift of levels depends on the structure that its search ended in, which all the methods share. In 76 such layers a second search moved it by a mean 22% (0.24 eV) in r²SCAN+rVV10, and by up to 2 eV, with a change of sign. It moved 78 plain overlayers' shifts by a mean 4%, and seven of those by 0.05 to 0.5 eV.", "lowest_structure_in_r²SCAN+rVV10": "Back bonds broken in the cell: 11. Added atoms that lie beneath a neighbour: 0. Atoms other than H, N, O, S and halogens that lie over 1.2 Å from the starting places that they best match: 3 Si (up to 5.8 Å; 3 lifted by over 1.5 Å, and at most 3.4). New bonds among the surface's own atoms: 2 Si–Si.", "reaction_energies_eV (negative is downhill)": [{"reaction": "1/2 Cl₂(g) → Cl(surface)", "mean_from_the_starting_surface": {"r²SCAN+rVV10": -2.39, "RPBE": -1.89, "rev-vdW-DF2": -2.19, "HSE06": -2.19}, "methods_on_its_sign": "they agree", "mean_from_16_to_18_in_the_cell": {"r²SCAN+rVV10": -1.39, "RPBE": -1.04, "rev-vdW-DF2": -1.26, "HSE06": -1.19}}, {"reaction": "Cl(g) → Cl(surface)", "mean_from_the_starting_surface": {"r²SCAN+rVV10": -3.7, "RPBE": -3.18, "rev-vdW-DF2": -3.61, "HSE06": -3.5}, "methods_on_its_sign": "they agree"}, {"reaction": "HCl(g) → Cl(surface) + 1/2 H₂(g)", "mean_from_the_starting_surface": {"r²SCAN+rVV10": -1.43, "RPBE": -0.98, "rev-vdW-DF2": -1.33, "HSE06": -1.21}, "methods_on_its_sign": "they agree"}], "taking_off_an_atom": {"about": "The energy to take one atom of the surface into the gas, alone or with ligands from within 5 Å. PET-MAD-S ranked up to 12 unlike atoms that have enough within that reach, mostly with only their own and the nearest others, and DFT relaxed what the easiest of those left behind. That had no further search, so each value is an upper bound on its reaction's energy in this cell. A lone atom was taken from a modified site. Bonds and moves are net changes, since a like atom can drop into the hole. Only these products were tried.", "from_this_surface": [{"leaves_as": "SiCl₃(g)", "its_unpaired_electrons_in_r²SCAN+rVV10": 1, "energy_eV": {"r²SCAN+rVV10": 1.63, "RPBE": 0.55, "rev-vdW-DF2": 1.67, "HSE06": 1.14}, "methods_on_the_sign": "they agree", "bonds_cut": {"Si–Si": 1}, "its_ligands": "It had 3 of its 3 ligands already.", "atoms_tried": 3, "largest_move_of_the_rest_Å": 1.51}, {"leaves_as": "SiCl₂(g)", "its_unpaired_electrons_in_r²SCAN+rVV10": 0, "energy_eV": {"r²SCAN+rVV10": 1.11, "RPBE": 0.21, "rev-vdW-DF2": 0.85, "HSE06": 0.63}, "methods_on_the_sign": "they agree", "bonds_cut": {"Si–Si": 1, "Si–Cl": 1}, "net_bonds_gained_by_the_rest": {"Si–Cl": 1}, "its_ligands": "It had 2 of its 2 ligands already.", "atoms_tried": 3, "largest_move_of_the_rest_Å": 2.37}, {"leaves_as": "SiCl₄(g)", "its_unpaired_electrons_in_r²SCAN+rVV10": 0, "energy_eV": {"r²SCAN+rVV10": 0.63, "RPBE": -0.66, "rev-vdW-DF2": 0.57, "HSE06": -0.07}, "methods_on_the_sign": "they disagree, though the two with dispersion agree", "bonds_cut": {"Si–Si": 1, "Si–Cl": 3}, "net_bonds_gained_by_the_rest": {"Si–Si": 1, "Si–Cl": 1}, "its_ligands": "It had 3 of its 4 ligands, but by the net change it left 1 of those behind, and took 2 from other atoms.", "atoms_tried": 3, "largest_move_of_the_rest_Å": 4.57, "with_the_rest_in_its_lowest_known_form": {"about": "Another calculation reached a lower structure of the remaining atoms, by taking SiCl₂ off the surface with added Cl (16 in the cell). Getting there from this one may take several hops, which weren't calculated.", "energy_eV": {"r²SCAN+rVV10": -0.74, "RPBE": -1.5, "rev-vdW-DF2": -0.66, "HSE06": -1.29}}}], "from_the_starting_surface": [{"leaves_as": "Si(g)", "its_unpaired_electrons_in_r²SCAN+rVV10": 2, "energy_eV": {"r²SCAN+rVV10": 5.23, "RPBE": 4.85, "rev-vdW-DF2": 5.2, "HSE06": 5.11}, "methods_on_the_sign": "they agree", "bonds_cut": {"Si–Si": 4}, "atoms_tried": 5, "largest_move_of_the_rest_Å": 0.53}]}, "the_modified_layer": {"about": "All in r²SCAN+rVV10, as means over each group. For the surface's own atoms, two numbers are the values before and after the modification. Bonds are judged by distance. A back bond joins two of the starting surface's atoms, other than H and terminal groups, and counts as broken once it's 25% longer or another atom has gone into it. ICOHP (more negative for a stronger covalent bond, and not a bond energy) and the bond order ICOBI come from our DFT code's own, still provisional projection, and compare only between bonds of the same elements. Bader's charges are left out where their basins are in doubt. Löwdin's depend on the projection, and show only trends.", "added_atoms": [{"atoms": "18 Cl, bonded to 1 Si", "height_over_those_Å": 1.48, "Bader_charge_e": -0.75, "Löwdin_charge_e": -0.19, "Cl–Si": {"length_Å": 2.055, "ICOHP_eV": -7.16, "ICOBI": 0.89}}], "lowest_and_highest_added_atom_over_the_starting_top_Å": [0.77, 5.34], "mean_distance_to_the_nearest_like_added_atom_Å": {"Cl": 3.28}, "the_surface's_atoms": [{"atoms": "11 Si, bonded to 1 Cl of the added atoms", "rise_Å": -0.1, "Bader_charge_e": [0.0, 0.69], "change_of_Löwdin_charge_e": 0.39, "back_bonds_an_atom": {"before": 3.7, "kept": 3.0, "broken": 0.7}, "kept_back_bonds": {"to": "Si", "length_Å": [2.386, 2.348], "ICOHP_eV": [-5.15, -5.53], "ICOBI": [0.898, 0.898]}}, {"atoms": "1 lifted Si, bonded to 1 Cl of the added atoms", "rise_Å": 1.85, "Bader_charge_e": [0.13, 0.87], "change_of_Löwdin_charge_e": 0.14, "back_bonds_an_atom": {"before": 4.0, "kept": 1.0, "broken": 3.0, "new": {"Si": 2.0}}, "kept_back_bonds": {"to": "Si", "length_Å": [2.47, 2.605], "ICOHP_eV": [-4.28, -4.34], "ICOBI": [0.853, 0.84]}}, {"atoms": "2 lifted Si, bonded to 3 Cl of the added atoms", "rise_Å": 3.38, "Bader_charge_e": [0.13, 2.21], "change_of_Löwdin_charge_e": 0.75, "back_bonds_an_atom": {"before": 4.0, "kept": 0.0, "broken": 4.0, "new": {"Si": 1.0}}}], "broken_back_bonds_in_the_cell": 11}, "levels_eV": {"about": "The edges are the highest filled and lowest empty levels on the mesh, from the vacuum over the top face. The whole slab's are often states of its untreated back, so the upper half's take only levels with a third or more of their weight above about the starting slab's middle, and can jump by 1 eV or more as a level crosses that share. They are a thin slab's, which may be surface states, and aren't the bulk's ionisation energy or electron affinity.", "edges": {"r²SCAN+rVV10": {"before": {"whole_slab": [-5.07, -4.35], "upper_half": [-5.07, -4.35]}, "after": {"whole_slab": [-6.17, -4.98], "upper_half": [-6.17, -4.98]}}, "HSE06": {"before": {"whole_slab": [-5.21, -4.15], "upper_half": [-5.21, -4.15]}, "after": {"whole_slab": [-6.51, -4.89], "upper_half": [-6.51, -4.89]}}}, "rise_of_the_vacuum_level_over_the_held_atoms'_potential": {"r²SCAN+rVV10": 1.09, "RPBE": 1.07, "rev-vdW-DF2": 1.1, "HSE06": 1.26}}, "other_structures": {"others_that_r²SCAN+rVV10_relaxed_to_within_0.01_to_0.2_eV_a_cell": 2, "some_with_other_sites_or_bonds (which needn't be the next lowest)": [{"r²SCAN+rVV10_energy_above_this_one_eV_a_cell": 0.1, "added_atoms": "18 Cl bonded to 1 Si. Broken bonds of the surface's own: 10. New ones: 1."}]}, "structure": {"about": "Relaxed in r²SCAN+rVV10, in Cartesian Å, and without its 60 deepest atoms.", "cell": [[13.315, 0.0, 0.0], [-6.657, 11.531, 0.0], [0.0, 0.0, 29.0]], "added": ["Cl 3.25 11.13 17.07", "Cl 7.04 1.01 16.45", "Cl 9.88 2.78 15.77", "Cl 12.51 0.04 15.18", "Cl 4.05 8.78 15.09", "Cl 6.95 3.61 14.68", "Cl 0.92 10.22 14.00", "Cl 2.22 3.80 12.60", "Cl 2.30 7.45 12.59", "Cl 2.11 0.04 12.58", "Cl 5.54 5.79 12.57", "Cl 8.76 7.61 12.57", "Cl -1.05 5.80 12.57", "Cl 5.43 1.67 12.57", "Cl 12.16 2.00 12.57", "Cl -1.69 9.48 12.53", "Cl 9.20 3.98 12.50", "Cl 5.67 9.58 12.50"], "others": ["Si 3.96 10.82 15.18", "Si 8.14 1.99 15.04", "Si 8.95 0.17 13.58", "Si 8.94 0.07 10.98", "Si 2.23 7.68 10.55", "Si -1.17 9.60 10.54", "Si 2.23 3.85 10.54", "Si 2.21 0.02 10.52", "Si 8.87 7.69 10.52", "Si 5.55 5.78 10.51", "Si 5.55 1.89 10.51", "Si -1.10 5.77 10.51", "Si -1.11 1.94 10.50", "Si 8.92 3.88 10.46", "Si 5.57 9.62 10.44", "Si 1.13 9.69 10.01", "Si 7.82 1.88 9.89", "Si 11.05 0.02 9.84", "Si 4.45 3.84 9.78", "Si 1.11 1.94 9.75", "Si 1.12 5.77 9.74", "Si 4.43 7.69 9.74", "Si 7.76 5.78 9.73", "Si -2.22 7.68 9.72", "Si -2.23 11.53 9.72", "Si -5.52 9.62 9.72", "Si -2.19 3.86 9.70"]}, "run_times": ["r²SCAN+rVV10 relaxation of the starting surface in our DFT code, with other functionals' single points (87 atoms): 509 s on 16 vCPUs (AMD EPYC).", "r²SCAN+rVV10 relaxations of a gas in our DFT code, with other functionals' single points, 8 runs (1 to 5 atoms): 29 to 470 s each on 8 vCPUs (AMD EPYC).", "r²SCAN+rVV10 relaxations with the treatment undone, in our DFT code (87 atoms): 231 s on 16 vCPUs (Intel Xeon 6975P-C).", "r²SCAN+rVV10 relaxations of the surfaces that products leave behind, in our DFT code, with other functionals' single points, 2 runs (86 to 101 atoms): 1,273 to 5,955 s each on 16 vCPUs (AMD EPYC, Intel Xeon 6975P-C).", "HSE06 single points in our DFT code, from r²SCAN+rVV10's states, 2 runs (87 to 105 atoms): 68 to 135 s each on one H100.", "basin hopping on the learned potentials PET-MAD-XS and PET-MAD-S (1.6), 3 runs (105 atoms): 2,213 to 2,843 s each on 16 vCPUs (AMD EPYC, Intel Xeon).", "random changes to structures, with no calculation: 7 s on 4 vCPUs (Intel Xeon).", "relaxations with a learned potential, and not DFT, 5 runs (105 atoms): 1 to 19 s each on one shared H100.", "r²SCAN+rVV10 relaxations of a coverage's candidates in our DFT code, with other functionals' single points, 2 runs (105 atoms): 1,266 to 2,500 s each on 16 vCPUs (AMD EPYC, Intel Xeon 6975P-C).", "a look for atoms to remove, on the learned potential PET-MAD-S (1.6): 85 s on 16 vCPUs (Intel Xeon)."]}